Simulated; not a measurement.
{"formula": "Hf2Se3S3", "space_group": "Pm", "property": "Pockels effect", "method": {"name": "r²SCAN perturbation theory for χ⁽²⁾, the Raman tensors and the Born charges, and r²SCAN+rVV10 finite displacements for the vibrations at Γ, in a clamped cell at 0 K and at low optical frequency", "program": "The DFT code, with our own scripts for combining those by Veithen, Gonze and Ghosez's formula", "known_error": "In our tests on three crystals whose gaps in r²SCAN are under 1.5 eV, CdSe's r was 0.9 times the measured one, GaAs's 1.4 times, and CuCl's had the wrong sign."}, "notes": ["r is in Voigt's notation, with x along a, y along b and z normal to both. Symmetry gives the entries that aren't listed, and all change sign in the inverted crystal.", "Each largest value is over all polarisations of the light and directions of the field. The field's sense, which isn't given, is the one that makes r positive, and its parts' signs follow that.", "A field E changes the refractive index n by −n³rE/2.", "The electrons' and the ions' parts are given for the six largest entries only.", "The values leave out spin–orbit coupling."], "caution": "The crystal's structure or ground state is in some doubt; see the notes after the results.", "values": {"largest_r_pm_per_V": 5.01, "largest_n3r_pm_per_V": 123, "largest_n3r_over_the_permittivity_along_the_field_pm_per_V": 12.5, "of_the_largest_r": {"light_polarised": "at θ = 81° from z and φ = 180° from x", "field": "at θ = 84° from z and φ = 180° from x", "electrons_part_pm_per_V": 4.29, "ions_part_pm_per_V": 0.72, "clamped_permittivity_along_the_field": 10.3, "vibrations_that_give_most": [{"frequency_cm-1": 410, "part_pm_per_V": 0.96, "kinetic_energy": "77% on S and 21% on Se"}, {"frequency_cm-1": 239, "part_pm_per_V": -0.56, "kinetic_energy": "65% on S, 20% on Hf and 16% on Se"}, {"frequency_cm-1": 252, "part_pm_per_V": 0.24, "kinetic_energy": "75% on S and 22% on Hf"}]}, "of_the_largest_n3r_over_the_permittivity": {"light_polarised": "at θ = 87° from z and φ = 180° from x", "field": "at θ = 59° from z and φ = 180° from x", "refractive_index": 2.919, "r_pm_per_V": 4.51, "electrons_part_pm_per_V": 3.82, "ions_part_pm_per_V": 0.69, "clamped_permittivity_along_the_field": 9.01, "vibrations_that_give_most": [{"frequency_cm-1": 410, "part_pm_per_V": 1.09, "kinetic_energy": "77% on S and 21% on Se"}, {"frequency_cm-1": 239, "part_pm_per_V": -0.7, "kinetic_energy": "65% on S, 20% on Hf and 16% on Se"}]}, "r_pm_per_V": {"r11": 4.84, "r51": -0.87, "r13": -0.62, "r62": 0.27, "r33": -0.27, "r31": -0.25, "r53": -0.23, "r42": 0.17, "r21": 0.16, "r23": 0.0}, "electrons_parts_pm_per_V": {"r11": 4.12, "r51": -0.87, "r13": -0.48, "r62": 0.04, "r33": -0.66, "r31": -0.49}, "ions_parts_pm_per_V": {"r11": 0.72, "r51": 0.0, "r13": -0.14, "r62": 0.23, "r33": 0.4, "r31": 0.24}, "refractive_indices_for_light_polarised": {"at θ = 3° from z and φ = 180° from x": 2.338, "at θ = 87° from z and φ = 0° from x": 2.928, "along b": 3.005}}, "structure": {"cell": {"a": 5.304, "b": 3.669, "c": 9.308, "beta": 97.9}, "sites": [["Hf", "1a", 0, 0, 0], ["Hf", "1b", 0.425, 0.5, 0.6785], ["Se", "1a", 0.1709, 0, 0.4957], ["Se", "1a", 0.4748, 0, 0.8953], ["Se", "1b", 0.9495, 0.5, 0.7838], ["S", "1a", 0.5958, 0, 0.5216], ["S", "1b", 0.238, 0.5, 0.1625], ["S", "1b", 0.8454, 0.5, 0.1655]], "relaxed_in": "r²SCAN+rVV10", "starting_structure": "a calculated one from the Materials Project"}, "ground_state": {"method": "r²SCAN+rVV10", "program": "dft", "energy_above_hull_meV_per_atom": 63, "magnetic_order": "none"}, "notes_on_the_results": {"notes": ["The electrons' response keeps r²SCAN's own gap, which is about 0.9 eV on its k-mesh, though a mesh can miss the band edges. The cell is clamped, as above its acoustic resonances, so the part that a piezoelectric strain adds is left out.", "The product n³r is largest for about the same light and field as r.", "The remaining notes are on the crystal's structure and ground state.", "At its size, the gap in r²SCAN+rVV10 is typically 20 to 40% too narrow, by our tests, and can be under half the real one."]}, "run_times": {"this_property": ["r²SCAN DFPT Raman tensors and χ⁽²⁾ with their ground state (8 atoms, 90 k-points, 900-point k-mesh for the density and further k-points of its own for the field's response): 12 min on 16 vCPUs (AMD EPYC).", "r²SCAN+rVV10 finite-difference Γ-point phonons with their ground state (8 atoms, 126 k-points): 9 s on one H100 GPU.", "r²SCAN DFPT permittivity and Born charges with their ground state (8 atoms, 126 k-points, 280-point k-mesh for the density and further k-points of its own for the field's response): 5.3 min on 4 vCPUs (Intel Xeon 6975P-C).", "Together these used 3.5 vCPU-hours and 9 s of an H100."]}}